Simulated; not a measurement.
{"formula": "Ta3SiC", "space_group": "Cmcm", "property": "Bader charges", "method": {"name": "r²SCAN, with Bader's analysis of the density", "program": "our DFT code", "known_error": "In our tests on over 100 crystals, our DFT code's and VASP's mean charges of an element differed by 0.01 e in the median, and by about 0.3 e at most, in perchlorates, where our DFT code's match a calculation with all the electrons."}, "notes": ["Sites are numbered by element in the order of the structure's list, and are given only where an element's atoms differ by 0.05 e or more.", "A Bader charge is not an oxidation state: in a salt it's usually smaller, and in an alloy it also counts how the atoms share the space.", "Our own script averages the atoms' charges, and gives any maximum of the density on a bond between two like atoms of a non-metal or metalloid to those atoms.", "Electrons between the atoms, as in an electride, count as an atom's unless the density has a maximum there.", "The values leave out spin–orbit coupling."], "values": {"mean_charges_e": {"Ta": 1.14, "Si": -1.43, "C": -2.0}, "charges_of_unlike_sites_e": {"Ta1": 1.22, "Ta2": 1.1}, "mean_basin_volumes_Å3": {"Ta": 14.0, "Si": 17.5, "C": 11.2}}, "structure": {"cell": {"a": 3.315, "b": 10.414, "c": 8.204}, "sites": [["Ta", "4c", 0, 0.0568, 0.25], ["Ta", "8f", 0, 0.3631, 0.0547], ["Si", "4c", 0, 0.7444, 0.25], ["C", "4a", 0, 0, 0]], "relaxed_in": "r²SCAN", "starting_structure": "a calculated one from the Open Quantum Materials Database"}, "ground_state": {"method": "r²SCAN", "program": "our DFT code", "energy_above_hull_meV_per_atom": 12, "magnetic_order": "none"}, "run_times": {"this_property": ["Our DFT code, r²SCAN single point with Bader charges (10 atoms, 600 k-points): 48 s on 4 vCPUs (AMD EPYC)."]}}